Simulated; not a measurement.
{"property": "migration barrier of a dopant or an impurity", "host": "Ga2O3", "host_structure": "β-phase", "guest": "As", "defect": "interstitial As", "charge": 5, "unpaired_electrons": 0, "choice_of_charge": "A rough first look in r²SCAN tried the charges +5, +3, +1 and −1. This one was taken as the lowest of those over part of the gap. It needn't be the stable one at a given Fermi level.", "definition": "The highest point of the lowest path that was found on which the guest can travel without end in at least one direction, counted from the defect's lowest form (a form is a relaxed local minimum), at a fixed charge and spin. As for diffusion in equilibrium, the path needn't pass through that form, though a guest that starts there has to get out of it first. The guest may take a host atom's site while that atom stays beside it (within 3.3 Å for the lowest form, unless the path has a lower one, and about 4.5 Å on the way, or 0.3 Å more in the larger cell). It leaves out the energy to form the defect, and any trapping at others.", "method": "Plane-wave PAW DFT in our DFT code, on the host's r²SCAN lattice, with the supercell fixed and all atoms free. Forms were relaxed from many starts and joined by climbing-image elastic bands, in r²SCAN at 420 eV, in 90 sites with one mean-value k-point. The search then went on from its low forms and hops in 240 sites with one mean-value k-point. In all it took 220 relaxations and 217 bands in r²SCAN. r²SCAN's barrier is from single points on the deciding structures, at 520 eV with 2×2×2 k-points. HSE06's adds to each of those the change from r²SCAN to HSE06 in the 90-site cell, where both relaxed the forms and the bands. HSE06 had no search of its own. The barrier has no spin polarisation. Single points at 420 eV, with the searches' k-points, then tested the lowest form and the highest saddle against r²SCAN's triplet and, if that lay under 2.5 eV above, against a start with opposite spins. Warnings about magnetism can come from those. A charged cell has a uniform background, and no correction, which would nearly cancel in a barrier. There is no zero-point, thermal, spin–orbit or added dispersion term.", "known_errors": "Against measured barriers of interstitials, r²SCAN missed 13 in covalent semiconductors, mostly silicon, by 0.11 eV on average (at worst 0.75 too low); 5 of H, Li and He in TiO₂, SnO₂ and In₂O₃ by 0.42 eV on average (at worst 1.15 too low); and 10 loosely measured ones, most in nitrides, by 0.43 eV on average (at worst 1.15 too low). HSE06 did about as well. None was of a halogen or in HfO₂, ZrO₂ or Al₂O₃, and a measured barrier can include trapping or be along a harder direction. The search can miss a lower form or path. A second one, with other random starts and twice the effort, moved 3 of 97 barriers by over 0.1 eV. VASP, on the same structures, came within 0.02 eV of 18 r²SCAN barriers of closed-shell defects in hosts with a gap, on average, and 0.11 at worst.", "doubts": ["Some of these results are doubtful; see the notes after them."], "migration_barrier_eV": {"r2SCAN": 1.36, "HSE06": 1.37}, "r2SCAN_barrier_is_for_travel": "along [0 0 1]", "directions": {"about": "These are r²SCAN's as relaxed, and those by extent count from form A. Directions and planes are in the conventional cell, and stand for their equivalents, which together may span more dimensions than one path does. All but the lowest had a lighter search, and so are upper bounds.", "r2SCAN_barriers_by_extent_of_travel_eV": {"along [0 0 1]": 1.36, "in all three dimensions": 2.39}}, "path": {"about": "Structures and energies here are r²SCAN's as relaxed, before the final single points, and energies count from form A. A letter stands for all of a form's copies by symmetry, and a hop may be taken either way. Up to five of the lowest forms are listed, with those on the path. Other atoms than those named may lie well off their sites.", "forms": {"A": {"r2SCAN_energy_eV": 0.0, "is": "As between the sites. Nearest to the guest are 6 O at 1.83 to 1.85 Å."}, "B": {"r2SCAN_energy_eV": 0.44, "is": "As between the sites, with a displaced Ga atom 3.1 Å from it. Nearest to the guest are 6 O at 1.74 to 1.98 Å."}, "C": {"r2SCAN_energy_eV": 0.5, "is": "As between the sites. Nearest to the guest are 4 O at 1.66 to 1.73 Å."}, "D": {"r2SCAN_energy_eV": 0.51, "is": "As between the sites. Nearest to the guest are 6 O at 1.76 to 1.97 Å."}, "E": {"r2SCAN_energy_eV": 0.54, "is": "As between the sites. Nearest to the guest are 4 O at 1.67 to 1.71 Å."}, "F": {"r2SCAN_energy_eV": 0.61, "is": "As between the sites. Nearest to the guest are 6 O at 1.80 to 1.91 Å."}, "G": {"r2SCAN_energy_eV": 0.94, "is": "As between the sites. Nearest to the guest are 6 O at 1.80 to 1.91 Å."}, "H": {"r2SCAN_energy_eV": 1.11, "is": "As 0.7 Å from a site of Ga, with a displaced Ga atom 2.7 Å from it. Nearest to the guest are 5 O at 1.71 to 2.00 Å."}}, "hops": [{"hop": 1, "between": ["A", "H"], "largest_moves": "As by 1.7 Å and Ga by 1.5 Å", "r2SCAN_energies_along_it_eV": [0.0, 0.19, 0.88, 1.08, 1.15, 1.36, 1.26, 1.11], "is_the_highest": true}, {"hop": 2, "between": ["F", "H"], "largest_moves": "Ga by 1.5 Å and As by 1.3 Å", "r2SCAN_energies_along_it_eV": [0.61, 0.7, 0.81, 1.12, 1.1, 1.09, 1.11, 1.18, 1.31, 1.11]}, {"hop": 3, "between": ["F", "G"], "largest_moves": "Ga by 1.1 Å", "r2SCAN_energies_along_it_eV": [0.61, 0.64, 0.78, 1.01, 1.02, 1.02, 1.0, 0.94]}], "a_sequence_of_hops_that_repeats": [1, 2, 3, 3, 2, 1], "at_the_highest_saddle": "Nearest to the guest are 4 O at 1.70 to 1.82 Å."}, "r2SCAN_as_relaxed_by_sites_in_the_supercell_eV": {"90": 1.35, "240": 1.36, "90, for the larger cell's form and saddle": 1.05}, "structures": {"about": "The cells are the host's r²SCAN ones. The atoms are those within 4.5 Å of the guest, in Å from it, as r²SCAN relaxed them. The saddle needn't lie beside the lowest form.", "space_group": "C2/m (12)", "conventional_cell_ang": [[12.255, 0.0, 0.0], [0.0, 3.039, 0.0], [-1.386, 0.0, 5.64]], "supercell_ang": [[13.641, 0.0, -5.64], [-2.772, 9.117, 11.281], [-2.772, -9.117, 11.281]], "lowest_form": ["As 0.00 0.00 0.00", "O -1.79 0.00 -0.37", "O 1.79 0.00 0.37", "O 0.33 1.33 -1.24", "O -0.33 -1.33 1.24", "O 0.33 -1.33 -1.24", "O -0.33 1.33 1.24", "Ga 2.30 1.57 -1.13", "Ga 2.30 -1.56 -1.13", "Ga -2.30 -1.56 1.13", "Ga -2.30 1.57 1.13", "Ga -2.19 0.00 -2.19", "Ga 2.19 0.00 2.19", "Ga -0.68 -2.92 -1.62", "Ga 0.68 -2.92 1.62", "Ga -0.68 2.92 -1.62", "Ga 0.68 2.92 1.62", "O 2.64 0.00 -2.18", "O -2.64 0.00 2.18", "O 2.07 2.92 0.37", "O 2.07 -2.92 0.36", "O -2.07 2.92 -0.36", "O -2.07 -2.92 -0.36", "O -1.08 0.00 -3.52", "O 1.08 0.00 3.53", "O 3.55 1.34 2.21", "O -3.55 1.34 -2.21", "O -3.56 -1.34 -2.21", "O 3.55 -1.34 2.21", "O 4.16 -1.47 -0.35", "O -4.16 1.47 0.35", "O 4.16 1.47 -0.35", "O -4.16 -1.47 0.35", "Ga 2.08 0.00 -3.95", "Ga -2.08 0.00 3.95"], "highest_saddle": ["As 0.00 0.00 0.00", "O -0.33 1.63 0.37", "O -0.33 -1.63 0.37", "O 1.63 0.00 -0.61", "O -1.35 0.00 -1.22", "O 1.07 0.00 2.05", "O -2.35 0.00 1.04", "Ga 2.60 0.00 1.05", "Ga -2.33 1.64 -0.03", "Ga -2.33 -1.64 -0.03", "O 0.37 -1.57 -2.50", "O 0.37 1.57 -2.50", "Ga -0.47 0.00 -2.96", "Ga 0.86 -3.11 0.55", "Ga 0.86 3.11 0.55", "Ga -2.00 0.00 2.88", "O -1.03 -1.53 3.10", "O -1.03 1.53 3.10", "Ga 2.26 -1.64 -2.30", "Ga 2.26 1.64 -2.30", "O 2.13 2.95 -0.78", "O 2.13 -2.95 -0.78", "O -2.02 -2.99 -1.47", "O -2.02 2.99 -1.48", "Ga 0.85 -1.55 3.48", "Ga 0.85 1.55 3.48", "O 1.26 -3.03 2.30", "O 1.26 3.03 2.31", "O 3.63 1.50 1.14", "O 3.63 -1.50 1.14", "O 2.54 0.00 -3.27", "O -2.58 3.09 1.11", "O -2.58 -3.09 1.11", "Ga -0.69 -3.06 -2.80", "Ga -0.69 3.06 -2.80", "O -4.07 1.42 -0.79", "O -4.07 -1.42 -0.79"]}, "notes_on_the_results": {"doubts": ["r²SCAN's barrier changed by +0.31 eV from the smaller supercell to the larger, so it may not be converged in the cell's size.", "In r²SCAN a form with the displaced host atom further from the guest, or the host further rearranged, lies up to 0.4 eV below the lowest compact form. It isn't the zero here, so the barrier may be too low by that much, or the defect may break up before it travels."]}, "warnings_in_any_run_including_those_set_aside": {"cutoff_below_recommended": "The cutoff of 420 eV is below the recommended 500 eV.", "neb_end_point": "The first end point has a residual force of 0.78 eV/Å, so the barrier from this end point is underestimated.", "barrier_in_doubt": "The path is highest at an end point, so it has no barrier, to the accuracy of force_tolerance.", "lost_moment": "An atom or the cell lost its initial magnetic moment."}, "run_times": ["a first look at one charge, with several r²SCAN relaxations side by side, in our DFT code (91 atoms): 203 s on 16 vCPUs (AMD EPYC).", "a stretch of the search, which is many r²SCAN relaxations and elastic bands, in our DFT code, 8 runs (91 to 241 atoms): 118 to 6,443 s each on 16 vCPUs (AMD EPYC).", "r²SCAN single point, in our DFT code, 2 runs (91 atoms): 17 to 21 s each on 16 vCPUs (AMD EPYC).", "r²SCAN single point, at the higher cutoff and on the finer mesh, in our DFT code, 4 runs (241 atoms): 198 to 341 s each on 16 vCPUs (AMD EPYC).", "relaxations in r²SCAN and then in HSE06, in our DFT code (91 atoms): 78 s on 16 vCPUs (AMD EPYC).", "elastic bands in r²SCAN and then in HSE06, with their ends' relaxations, in our DFT code, 3 runs (91 atoms): 375 to 495 s each on 16 vCPUs (AMD EPYC).", "HSE06 single point, in our DFT code (91 atoms): 60 s on 16 vCPUs (AMD EPYC).", "r²SCAN single points that test a closed shell against spin-polarised states, in our DFT code, 3 runs (91 to 241 atoms): 44 to 273 s each on 16 vCPUs (AMD EPYC)."]}